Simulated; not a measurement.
{"formula": "K2Sn2S5", "space_group": "C2/c", "property": "the gap in a hybrid whose exact exchange follows the crystal's screening at every distance", "method": {"name": "a range-separated dielectric-dependent hybrid, starting from the crystal as relaxed in r²SCAN+rVV10", "program": "dft", "run_in": "DD-RSH-CAM with spin–orbit coupling", "in_general": "DD-RSH-CAM (Chen et al., 2018, Phys. Rev. Materials 2, 073803) has full exact exchange at short range, and at long range a share 1/ε∞, by r²SCAN. Elements beyond Ni bring spin–orbit coupling, except beside some lanthanides. Zero-point motion is omitted. On 37 semiconductors without O or Cu, at measured cells, its mean error was 0.16 eV, and plain HSE06's 0.22. Many oxides' gaps are 0.5 to 1 eV too wide. The DFT code gives the permittivity, the screening and the levels. Our own scripts fit the range, and find the band edges, taking levels between the k-mesh's points from a like hybrid of shorter range."}, "values": {"band_gap_by_DD-RSH-CAM_in_eV": 3.03, "excess_of_the_least_direct_gap_over_the_band_gap_by_DD-RSH-CAM_in_eV": 0.22, "electronic_permittivity_by_r²SCAN": 5.12, "inverse_range_of_the_screening_in_Å⁻¹": 1.21}, "structure": {"cell": {"a": 11.04, "b": 7.705, "c": 11.628, "beta": 108.19}, "sites": [["K", "8f", 0.2219, 0.1653, 0.3177], ["Sn", "8f", 0.0934, 0.3419, 0.9416], ["S", "4e", 0, 0.8236, 0.25], ["S", "8f", 0.02, 0.3677, 0.1191], ["S", "8f", 0.1965, 0.0476, 0.0396]], "relaxed_in": "r²SCAN+rVV10", "starting_structure": "a calculated one from the Materials Project"}, "notes_on_the_results": {"notes": ["The DFT code calculated the crystal as relaxed in r²SCAN+rVV10, with no atom moved, and made its orbitals self-consistent in the dielectric-dependent hybrid DD-RSH-CAM. Here its share of exact exchange falls from 100% at short range to 19.5% at long range, and the rest is PBE's. The share is half way down when two electrons are 0.39 Å apart.", "The share at long range is the inverse of the electronic permittivity, which by perturbation theory in r²SCAN is 5.12, the mean of the principal values 4.58, 5.11 and 5.66.", "The inverse range, μ = 1.21 Å⁻¹, is fitted to the screening, as calculated at 1954 wavevectors in the random-phase approximation on r²SCAN's bands.", "Band gap in DD-RSH-CAM, with spin–orbit coupling: 3.03 eV, indirect, from the zone-boundary point k = (1, 0, 0) to Γ. The least direct gap is 3.24 eV, at Γ. Without the coupling the band gap is the same. The change that the coupling makes was found on a coarser k-mesh. Here k is in the reciprocal axes of the conventional cell."]}, "run_times": {"this_calculation": ["r²SCAN DFPT permittivity and Born charges with their ground state (18 atoms, 36 k-points, 36-point k-mesh for the density and further k-points of its own for the field's response): 25 s on 16 vCPUs (AMD EPYC).", "RPA@r²SCAN dielectric matrix at one q-point with its ground state (18 atoms, 2 k-points, 1,960 empty bands, 150 eV screening cutoff): 54 s on 16 vCPUs (AMD EPYC).", "DD-RSH-CAM single point, 2 runs (18 atoms): 47 s (9 k-points) and 2.0 min (24 k-points) on 16 vCPUs.", "DD-RSH-CAM's screened stand-in single point with band energies, 2 runs (18 atoms): 2.3 min (9 k-points, bands at 6 k-points) and 2.5 min (24 k-points, bands at 3 k-points) on 16 vCPUs (AMD EPYC).", "r²SCAN+SOC single point with band energies (18 atoms, 16 k-points, with a search for the band edges over many further k-points): 15 s on 16 vCPUs (AMD EPYC).", "DD-RSH-CAM+SOC single point (18 atoms, 9 k-points): 4.8 min on 16 vCPUs (AMD EPYC).", "DD-RSH-CAM's screened stand-in+SOC single point with band energies (18 atoms, 9 k-points, bands at 1 k-point): 2.3 min on 32 vCPUs (AMD EPYC).", "Together these used 4.9 vCPU-hours."]}}